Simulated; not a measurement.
{"formula": "La8CoRh2Cu", "space_group": "P2/m", "property": "orbital make-up of the electronic states", "method": {"name": "r²SCAN, with Löwdin's projections of the states", "program": "our DFT code", "known_error": "In our tests on 61 crystals, our DFT code and VASP agreed within 0.05 eV on a centre and 1 point on a share nine times in ten, but another choice of orbitals often changes a share by 10 to 60% of itself, and typically moves a centre by 0.1 eV, or by 0.3 for an early metal's d and 0.7 for a metal's p."}, "notes": ["Our DFT code projects the states on free atoms' orbitals, made orthogonal by Löwdin's method, and our own script averages over energy, so counts and shares are approximate.", "A shell's centre is the mean energy of the middle 80% of its filled states, over all its element's atoms, and its marks are the means around their 10% and 90% points. Its count includes its share of the bonds, so a formally empty shell has one too.", "Energies are from the Fermi level, and states are counted down to −12 eV, or −17 for La 5d. A shell may have gaps between its marks, so its centre is a mean and needn't be a level. Weight in a distant band can pull a mark far out, and the centre too.", "Densities of states are of both spins, and are converged to about 5%, except beside narrow peaks and in dips. Those at the Fermi level are averaged over about 0.1 eV, so beside a steep edge they take in its tail.", "The rest of the states lies in shells that aren't named, such as most elements' outer s, or in no orbital, as between the atoms. Most metals' empty p shells aren't projected on, so their neighbours' counts and shares take in part of that weight.", "The d shell of La is wide enough to take in part of the neighbours' states, so its weight in the filled states and at the Fermi level can be too high.", "The f shell of La is empty in the free atom, so its count is mixed in from other states, and its weight in the filled states and at the Fermi level depends much on the projection.", "The remaining notes are on the crystal's structure and ground state.", "r²SCAN puts the magnetic metals Cr, Fe and Co too low in energy beside many of their compounds, so one that has been made can seem unstable, most of all where that element is among its competing phases."], "caution": "The crystal's structure or ground state is in some doubt; see the notes after the results.", "values": {"filled_shells": {"La 5d": {"electrons_per_atom": 2.2, "centre_eV": -1.59, "lower_mark_eV": -3.3, "upper_mark_eV": -0.2}, "La 4f": {"electrons_per_atom": 0.2, "centre_eV": -1.78, "lower_mark_eV": -3.2, "upper_mark_eV": -0.2}, "Co 3d": {"electrons_per_atom": 7.9, "centre_eV": -1.76, "lower_mark_eV": -2.2, "upper_mark_eV": -1.2}, "Rh 4d": {"electrons_per_atom": 8.3, "centre_eV": -2.9, "lower_mark_eV": -3.3, "upper_mark_eV": -2.3}, "Cu 3d": {"electrons_per_atom": 9.6, "centre_eV": -3.54, "lower_mark_eV": -3.7, "upper_mark_eV": -3.3}}, "states_at_the_fermi_level_per_eV_per_atom": 0.92, "mean_states_per_eV_per_atom_in_ranges_from_the_fermi_level": {"−1.5 to 0 eV": 0.8, "−0.3 to 0 eV": 0.93, "0 to 0.3 eV": 0.89, "0 to 1.5 eV": 1.37}, "shares_at_the_fermi_level_percent": {"La 5d": 72, "La 4f": 7, "Co 3d": 3, "Rh 4d": 3, "Cu 3d": 1, "the rest": 14}, "states_at_the_fermi_level_per_eV_per_atom_of_its_element": {"La 5d": 1.0, "La 4f": 0.091, "Co 3d": 0.37, "Rh 4d": 0.16, "Cu 3d": 0.077}}, "structure": {"cell": {"a": 6.29, "b": 8.7, "c": 6.89, "beta": 92.47}, "sites": [["La", "2m", 0.3746, 0, 0.7391], ["La", "2n", 0.3889, 0.5, 0.7353], ["La", "4o", 0.1102, 0.2317, 0.2413], ["Co", "1a", 0, 0, 0], ["Rh", "2l", 0.5, 0.2508, 0.5], ["Cu", "1b", 0, 0.5, 0]], "relaxed_in": "r²SCAN", "starting_structure": "a calculated one from the Alexandria database"}, "ground_state": {"method": "r²SCAN", "program": "our DFT code", "energy_above_hull_meV_per_atom": 90, "magnetic_order": "ferromagnetic"}, "notes_on_the_results": {"notes": ["Within 1.5 eV of the Fermi level the density of states, per eV and atom and averaged over about 0.1 eV, is highest (1.86) at +0.80 eV. Within 1.5 eV of the Fermi level it is lowest (0.57) at −0.60 eV.", "The remaining notes are on the crystal's structure and ground state.", "DFT often gives a metal weak moments that the real one lacks, so this one's may not be real."]}, "run_times": {"this_property": ["Our DFT code, r²SCAN single point with density of states, 2 runs (12 atoms, 120 k-points, 880-point k-mesh for the density of states, spin-polarised): 2.8 to 3.4 min each on 16 vCPUs (AMD EPYC)."]}}